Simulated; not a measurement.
{"series": "Ions by the loss of O from B(O)X, in the gas", "what_changes": "the ligand X", "about": "These values are gathered from the members' own records, and the series may have further members that aren't given here. A pair of members is compared in the methods that have both. The methods disagree on it if two put it in opposite orders, each by more than any stated margin, and it's otherwise too close to tell if one is within that margin. Signs are counted likewise. A percentage is null where the mean size is within the margin. Agreement between methods doesn't show that they're right.", "quantities": [{"quantity": "the threshold at 0 K of dissociative attachment, with the electron on what is lost, in eV", "methods_and_checks": ["A threshold is the least energy that an electron has to bring for the parts at rest, with no barrier or resonance calculated, and a negative one means that the step gives out energy. Single points in PySCF, in a triple-zeta basis with diffuse functions (quadruple zeta for CCSD(T)), on ωB97X-D3(BJ) structures, with a shared spin–orbit shift and, unless the value is vertical, zero-point energy. A member may never have been made. Each ion has the lowest form that any start reached. Other isomers weren't searched for, and may lie lower. Thresholds of attachment aren't checked against measurements."], "members": [{"member": "e⁻ + B(O)H → BH + O⁻ (X = H)", "ωB97M-V": 8.1, "PBE0-D3(BJ)": 8.24, "r²SCAN-D4": 8.36, "B2GP-PLYP-D3(BJ)": 8.26, "CCSD(T)": 8.05}, {"member": "e⁻ + B(O)Me → BMe + O⁻ (X = Me)", "ωB97M-V": 7.76, "PBE0-D3(BJ)": 7.9, "r²SCAN-D4": 7.96, "B2GP-PLYP-D3(BJ)": 7.94, "CCSD(T)": 7.74}, {"member": "e⁻ + BOF → BF + O⁻ (X = F)", "ωB97M-V": 5.89, "PBE0-D3(BJ)": 6.09, "r²SCAN-D4": 6.12, "B2GP-PLYP-D3(BJ)": 6.08, "CCSD(T)": 5.89}, {"member": "e⁻ + BOCl → BCl + O⁻ (X = Cl)", "ωB97M-V": 6.72, "PBE0-D3(BJ)": 6.88, "r²SCAN-D4": 6.9, "B2GP-PLYP-D3(BJ)": 6.9, "CCSD(T)": 6.67}, {"member": "e⁻ + BOBr → BBr + O⁻ (X = Br)", "ωB97M-V": 6.84, "PBE0-D3(BJ)": 6.96, "r²SCAN-D4": 6.98, "B2GP-PLYP-D3(BJ)": 7.01, "CCSD(T)": 6.79}, {"member": "e⁻ + BOI → BI + O⁻ (X = I)", "ωB97M-V": 7.07, "PBE0-D3(BJ)": 7.14, "r²SCAN-D4": 7.14, "B2GP-PLYP-D3(BJ)": 7.21, "CCSD(T)": 6.97}, {"member": "e⁻ + BO(OH) → B(OH) + O⁻ (X = OH, hydroxo)", "ωB97M-V": 6.16, "PBE0-D3(BJ)": 6.34, "r²SCAN-D4": 6.37, "B2GP-PLYP-D3(BJ)": 6.35, "CCSD(T)": 6.18}], "agreement": {"margin": 0.05, "all methods": {"on_each_member's_sign": {"agree": 7, "disagree": 0}, "on_each_pair's_order": {"agree": 21, "disagree": 0}}, "PBE0-D3(BJ) against ωB97M-V": {"on_each_member's_sign": {"agree": 7, "disagree": 0}, "on_each_pair's_order": {"agree": 21, "disagree": 0}, "mean_difference": 0.144, "mean_absolute_difference_as_percent_of_the_mean_size": 2.1, "mean_absolute_difference_in_changes_between_members_as_percent_of_their_mean_size": 5.2}, "r²SCAN-D4 against ωB97M-V": {"on_each_member's_sign": {"agree": 7, "disagree": 0}, "on_each_pair's_order": {"agree": 21, "disagree": 0}, "mean_difference": 0.184, "mean_absolute_difference_as_percent_of_the_mean_size": 2.7, "mean_absolute_difference_in_changes_between_members_as_percent_of_their_mean_size": 7.7}, "B2GP-PLYP-D3(BJ) against ωB97M-V": {"on_each_member's_sign": {"agree": 7, "disagree": 0}, "on_each_pair's_order": {"agree": 21, "disagree": 0}, "mean_difference": 0.173, "mean_absolute_difference_as_percent_of_the_mean_size": 2.5, "mean_absolute_difference_in_changes_between_members_as_percent_of_their_mean_size": 2.2}, "CCSD(T) against ωB97M-V": {"on_each_member's_sign": {"agree": 7, "disagree": 0}, "on_each_pair's_order": {"agree": 21, "disagree": 0}, "mean_difference": -0.0357, "mean_absolute_difference_as_percent_of_the_mean_size": 0.6, "mean_absolute_difference_in_changes_between_members_as_percent_of_their_mean_size": 4.8}}}, {"quantity": "the threshold at 0 K of dissociative ionisation, in eV", "methods_and_checks": ["A threshold is the least energy that an electron has to bring for the parts at rest, with no barrier or resonance calculated, and a negative one means that the step gives out energy. Single points in PySCF, in a triple-zeta basis with diffuse functions (quadruple zeta for CCSD(T)), on ωB97X-D3(BJ) structures, with a shared spin–orbit shift and, unless the value is vertical, zero-point energy. A member may never have been made. Each ion has the lowest form that any start reached. Other isomers weren't searched for, and may lie lower. The check that follows covers only the members that are marked as within it. On 16 measured thresholds of dissociative ionisation (of halomethanes, three hydrides and three carbonyls), ωB97M-V is off by a mean of 0.25 eV (2.1%), which passes the limit of 3% that was set beforehand, as do its trends."], "members": [{"member": "e⁻ + B(O)H → BH⁺ + O + 2 e⁻ (X = H)", "ωB97M-V": 19.31, "PBE0-D3(BJ)": 19.14, "r²SCAN-D4": 19.21, "B2GP-PLYP-D3(BJ)": 19.15, "CCSD(T)": 19.22}, {"member": "e⁻ + B(O)Me → BMe⁺ + O + 2 e⁻ (X = Me)", "ωB97M-V": 18.02, "PBE0-D3(BJ)": 17.8, "r²SCAN-D4": 17.8, "B2GP-PLYP-D3(BJ)": 17.92, "CCSD(T)": 18.0}, {"member": "e⁻ + BOF → BF⁺ + O + 2 e⁻ (X = F)", "ωB97M-V": 18.44, "PBE0-D3(BJ)": 18.3, "r²SCAN-D4": 18.3, "B2GP-PLYP-D3(BJ)": 18.34, "CCSD(T)": 18.4}, {"member": "e⁻ + BOCl → BCl⁺ + O + 2 e⁻ (X = Cl)", "ωB97M-V": 18.12, "PBE0-D3(BJ)": 17.95, "r²SCAN-D4": 17.94, "B2GP-PLYP-D3(BJ)": 18.02, "CCSD(T)": 18.06}, {"member": "e⁻ + BOBr → BBr⁺ + O + 2 e⁻ (X = Br)", "ωB97M-V": 18.0, "PBE0-D3(BJ)": 17.79, "r²SCAN-D4": 17.78, "B2GP-PLYP-D3(BJ)": 17.87, "CCSD(T)": 17.9}, {"member": "e⁻ + BOI → BI⁺ + O + 2 e⁻ (X = I)", "ωB97M-V": 17.82, "PBE0-D3(BJ)": 17.55, "r²SCAN-D4": 17.54, "B2GP-PLYP-D3(BJ)": 17.63, "CCSD(T)": 17.62}, {"member": "e⁻ + BO(OH) → B(OH)⁺ + O + 2 e⁻ (X = OH, hydroxo)", "ωB97M-V": 17.36, "PBE0-D3(BJ)": 17.2, "r²SCAN-D4": 17.21, "B2GP-PLYP-D3(BJ)": 17.25, "CCSD(T)": 17.33}], "agreement": {"margin": 0.05, "all methods": {"on_each_member's_sign": {"agree": 7, "disagree": 0}, "on_each_pair's_order": {"agree": 20, "disagree": 0, "too_close_to_tell": 1}}, "PBE0-D3(BJ) against ωB97M-V": {"on_each_member's_sign": {"agree": 7, "disagree": 0}, "on_each_pair's_order": {"agree": 20, "disagree": 0, "too_close_to_tell": 1}, "mean_difference": -0.191, "mean_absolute_difference_as_percent_of_the_mean_size": 1.1, "mean_absolute_difference_in_changes_between_members_as_percent_of_their_mean_size": 7.6}, "r²SCAN-D4 against ωB97M-V": {"on_each_member's_sign": {"agree": 7, "disagree": 0}, "on_each_pair's_order": {"agree": 20, "disagree": 0, "too_close_to_tell": 1}, "mean_difference": -0.184, "mean_absolute_difference_as_percent_of_the_mean_size": 1.0, "mean_absolute_difference_in_changes_between_members_as_percent_of_their_mean_size": 10.7}, "B2GP-PLYP-D3(BJ) against ωB97M-V": {"on_each_member's_sign": {"agree": 7, "disagree": 0}, "on_each_pair's_order": {"agree": 20, "disagree": 0, "too_close_to_tell": 1}, "mean_difference": -0.127, "mean_absolute_difference_as_percent_of_the_mean_size": 0.7, "mean_absolute_difference_in_changes_between_members_as_percent_of_their_mean_size": 5.8}, "CCSD(T) against ωB97M-V": {"on_each_member's_sign": {"agree": 7, "disagree": 0}, "on_each_pair's_order": {"agree": 20, "disagree": 0, "too_close_to_tell": 1}, "mean_difference": -0.0771, "mean_absolute_difference_as_percent_of_the_mean_size": 0.4, "mean_absolute_difference_in_changes_between_members_as_percent_of_their_mean_size": 10.1}}}, {"quantity": "the threshold at 0 K of dissociative attachment, with the electron on what remains, in eV", "methods_and_checks": ["A threshold is the least energy that an electron has to bring for the parts at rest, with no barrier or resonance calculated, and a negative one means that the step gives out energy. Single points in PySCF, in a triple-zeta basis with diffuse functions (quadruple zeta for CCSD(T)), on ωB97X-D3(BJ) structures, with a shared spin–orbit shift and, unless the value is vertical, zero-point energy. A member may never have been made. Each ion has the lowest form that any start reached. Other isomers weren't searched for, and may lie lower. Thresholds of attachment aren't checked against measurements."], "members": [{"member": "e⁻ + B(O)H → BH⁻ + O (X = H)", "ωB97M-V": 9.44, "PBE0-D3(BJ)": 9.22, "r²SCAN-D4": 9.32, "B2GP-PLYP-D3(BJ)": 9.49, "CCSD(T)": 9.34}, {"member": "e⁻ + BOCl → BCl⁻ + O (X = Cl)", "ωB97M-V": 8.31, "PBE0-D3(BJ)": 8.12, "r²SCAN-D4": 8.2, "B2GP-PLYP-D3(BJ)": 8.34, "CCSD(T)": 8.19}, {"member": "e⁻ + BOBr → BBr⁻ + O (X = Br)", "ωB97M-V": 8.17, "PBE0-D3(BJ)": 7.96, "r²SCAN-D4": 8.03, "B2GP-PLYP-D3(BJ)": 8.18, "CCSD(T)": 8.02}, {"member": "e⁻ + BOI → BI⁻ + O (X = I)", "ωB97M-V": 7.99, "PBE0-D3(BJ)": 7.76, "r²SCAN-D4": 7.83, "B2GP-PLYP-D3(BJ)": 8.0, "CCSD(T)": 7.81}], "agreement": {"margin": 0.05, "all methods": {"on_each_member's_sign": {"agree": 4, "disagree": 0}, "on_each_pair's_order": {"agree": 6, "disagree": 0}}, "PBE0-D3(BJ) against ωB97M-V": {"on_each_member's_sign": {"agree": 4, "disagree": 0}, "on_each_pair's_order": {"agree": 6, "disagree": 0}, "mean_difference": -0.213, "mean_absolute_difference_as_percent_of_the_mean_size": 2.5, "mean_absolute_difference_in_changes_between_members_as_percent_of_their_mean_size": 2.9}, "r²SCAN-D4 against ωB97M-V": {"on_each_member's_sign": {"agree": 4, "disagree": 0}, "on_each_pair's_order": {"agree": 6, "disagree": 0}, "mean_difference": -0.133, "mean_absolute_difference_as_percent_of_the_mean_size": 1.6, "mean_absolute_difference_in_changes_between_members_as_percent_of_their_mean_size": 3.8}, "B2GP-PLYP-D3(BJ) against ωB97M-V": {"on_each_member's_sign": {"agree": 4, "disagree": 0}, "on_each_pair's_order": {"agree": 6, "disagree": 0}, "mean_difference": 0.025, "mean_absolute_difference_as_percent_of_the_mean_size": 0.3, "mean_absolute_difference_in_changes_between_members_as_percent_of_their_mean_size": 3.1}, "CCSD(T) against ωB97M-V": {"on_each_member's_sign": {"agree": 4, "disagree": 0}, "on_each_pair's_order": {"agree": 6, "disagree": 0}, "mean_difference": -0.138, "mean_absolute_difference_as_percent_of_the_mean_size": 1.6, "mean_absolute_difference_in_changes_between_members_as_percent_of_their_mean_size": 6.0}}}]}